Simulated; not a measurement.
{"formula": "Sr3Pt8Ag", "space_group": "R3m", "property": "Bader charges", "method": {"name": "r²SCAN, with Bader's analysis of the density", "program": "our DFT code", "known_error": "In our tests on over 100 crystals, our DFT code's and VASP's mean charges of an element differed by 0.01 e in the median, and by about 0.3 e at most, in perchlorates, where our DFT code's match a calculation with all the electrons."}, "notes": ["Sites are numbered by element in the order of the structure's list, and are given only where an element's atoms differ by 0.05 e or more.", "A Bader charge is not an oxidation state: in a salt it's usually smaller, and in an alloy it also counts how the atoms share the space.", "Our own script averages the atoms' charges, and gives any maximum of the density on a bond between two like atoms of a non-metal or metalloid to those atoms.", "Electrons between the atoms, as in an electride, count as an atom's unless the density has a maximum there.", "The values leave out spin–orbit coupling."], "structure": {"cell": {"a": 5.458, "c": 26.777}, "sites": [["Sr", "3a", 0, 0, 0], ["Sr", "3a", 0, 0, 0.128], ["Sr", "3a", 0, 0, 0.5085], ["Pt", "3a", 0, 0, 0.3156], ["Pt", "3a", 0, 0, 0.8159], ["Pt", "9b", 0.1676, 0.8324, 0.3979], ["Pt", "9b", 0.1664, 0.8336, 0.9005], ["Ag", "3a", 0, 0, 0.6311]], "relaxed_in": "r²SCAN", "starting_structure": "a calculated one from the Alexandria database"}, "values": {"mean_charges_e": {"Sr": 1.39, "Pt": -0.55, "Ag": 0.21}, "charges_of_unlike_sites_e": {"Pt1": -0.44, "Pt2": -0.66, "Pt3": -0.57, "Pt4": -0.53}, "mean_basin_volumes_Å3": {"Sr": 16.2, "Pt": 20.4, "Ag": 18.6}}, "ground_state": {"method": "r²SCAN", "program": "our DFT code", "energy_above_hull_meV_per_atom": 0, "magnetic_order": "none"}, "run_times": {"this_property": ["Our DFT code, r²SCAN single point with Bader charges (12 atoms, 500 k-points): 58 s on 4 vCPUs (AMD EPYC)."]}}